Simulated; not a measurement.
{"formula": "GdCrOSe2", "space_group": "C2/m", "property": "Mössbauer parameters", "of": {"nucleus": "155Gd"}, "method": {"name": "r²SCAN", "program": "dft", "known_error": "In our tests its isomer shifts missed 17 measured ones by 0.02 mm/s on average, of a range of 0.7."}, "notes": ["The parameters are for atoms at rest. Velocities are for the γ ray of 86.5 keV. The coupling is eQVzz, for the ground level's tabulated quadrupole moment Q of +1270 mb (Stone, IAEA, INDC(NDS)-0833, 2021).", "The isomer shift is against a source in SmPd₃, from the density at the nucleus by a straight line that is fitted to the measured shifts of 17 sites. Thirteen of those sites are in closely related silicides, and none is in an oxide. In our tests on three metals, Vzz was 0.4 to 1.6 times the measured one.", "Spin–orbit coupling is left out, which can move the gradients at and beside Gd. In our tests it moved some heavy elements' by next to nothing, and Bi's in Bi₂Se₃ by over half.", "The gradients are those of the magnetic state, whose order, uneven filling of the orbitals or slight distortion can give a site a gradient or an asymmetry that the structure's symmetry forbids.", "The remaining notes are on the crystal's structure and ground state.", "r²SCAN can give a metal moments that are too large, or that the real one lacks, and can choose the wrong order."], "caution": "The crystal's structure or ground state is in some doubt; see the notes after the results.", "values": {"sites": {"Gd": {"isomer_shift_mm_per_s": 0.59, "quadrupole_coupling_mm_per_s": 8.07, "Vzz_1e21_V_per_m2": 18.3, "asymmetry": 0.12, "Vzz_axis": "at 68° to its shortest bond (to O)"}}}, "structure": {"cell": {"a": 11.612, "b": 3.782, "c": 8.149, "beta": 91.19}, "sites": [["Gd", "4i", 0.2278, 0, 0.3087], ["Cr", "2a", 0, 0, 0], ["Cr", "2d", 0, 0.5, 0.5], ["O", "4i", 0.3334, 0, 0.5581], ["Se", "4i", 0.05, 0, 0.7004], ["Se", "4i", 0.3573, 0, 0.9681]], "relaxed_in": "r²SCAN", "starting_structure": "a guess, made by putting other elements into another crystal's structure, and relaxing or resizing it with learned potentials"}, "ground_state": {"method": "r²SCAN", "program": "dft", "energy_above_hull_meV_per_atom": 9, "magnetic_order": "antiferromagnetic"}, "notes_on_the_results": {"notes": ["No hyperfine field is given, since in our tests at Eu and Gd its contact part was 3 to 8 times the whole measured field.", "The remaining notes are on the crystal's structure and ground state.", "The ground state's bands, in r²SCAN, touch or overlap only slightly, and that functional can close a real gap."]}, "run_times": {"this_property": ["r²SCAN single point with electric field gradients, 2 runs (20 atoms, spin-polarised): 91 s (264 k-points) and 3.0 min (528 k-points) on 16 vCPUs (Intel Xeon)."]}}